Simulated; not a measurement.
{"formula": "Ni9Al2Sb", "space_group": "P4/mmm", "property": "orbital make-up of the electronic states", "method": {"name": "r²SCAN, with Löwdin's projections of the states", "program": "our DFT code", "known_error": "In our tests on 61 crystals, our DFT code and VASP agreed within 0.05 eV on a centre and 1 point on a share nine times in ten, but another choice of orbitals often changes a share by 10 to 60% of itself, and typically moves a centre by 0.1 eV, or by 0.3 for an early metal's d and 0.7 for a metal's p."}, "notes": ["Our DFT code projects the states on free atoms' orbitals, made orthogonal by Löwdin's method, and our own script averages over energy, so counts and shares are approximate.", "A shell's centre is the mean energy of the middle 80% of its filled states, over all its element's atoms, and its marks are the means around their 10% and 90% points. Its count includes its share of the bonds, so a formally empty shell has one too.", "Energies are from the Fermi level, and states are counted down to −12 eV, or −17 for Al 3p, Sb 5s and Sb 5p. A shell may have gaps between its marks, so its centre is a mean and needn't be a level. Weight in a distant band can pull a mark far out, and the centre too.", "Densities of states are of both spins, and are converged to about 5%, except beside narrow peaks and in dips. Those at the Fermi level are averaged over about 0.1 eV, so beside a steep edge they take in its tail.", "The rest of the states lies in shells that aren't named, such as most elements' outer s, or in no orbital, as between the atoms. Most metals' empty p shells aren't projected on, so their neighbours' counts and shares take in part of that weight.", "These states are calculated without spin–orbit coupling, which would split Sb 5p."], "caution": "The crystal's structure or ground state is in some doubt; see the notes after the results.", "values": {"filled_shells": {"Ni 3d": {"electrons_per_atom": 8.9, "centre_eV": -2.05, "lower_mark_eV": -3.9, "upper_mark_eV": -0.8}, "Al 3p": {"electrons_per_atom": 2.4, "centre_eV": -4.33, "lower_mark_eV": -7.4, "upper_mark_eV": -1.8}, "Sb 5s": {"electrons_per_atom": 1.6, "centre_eV": -10.91, "lower_mark_eV": -12.9, "upper_mark_eV": -3.7}, "Sb 5p": {"electrons_per_atom": 3.5, "centre_eV": -5.5, "lower_mark_eV": -7.8, "upper_mark_eV": -2.4}}, "states_at_the_fermi_level_per_eV_per_atom": 0.48, "mean_states_per_eV_per_atom_in_ranges_from_the_fermi_level": {"−1.5 to 0 eV": 1.84, "−0.3 to 0 eV": 0.46, "0 to 0.3 eV": 0.54, "0 to 1.5 eV": 0.44}, "shares_at_the_fermi_level_percent": {"Ni 3d": 90, "Al 3p": 3, "Sb 5p": 2, "the rest": 5}, "states_at_the_fermi_level_per_eV_per_atom_of_its_element": {"Ni 3d": 0.57, "Al 3p": 0.088, "Sb 5s": 0.007, "Sb 5p": 0.11}}, "structure": {"cell": {"a": 3.589, "c": 10.705}, "sites": [["Ni", "1a", 0, 0, 0], ["Ni", "2e", 0, 0.5, 0.5], ["Ni", "2g", 0, 0, 0.3376], ["Ni", "4i", 0, 0.5, 0.1772], ["Al", "2h", 0.5, 0.5, 0.3404], ["Sb", "1c", 0.5, 0.5, 0]], "relaxed_in": "r²SCAN", "starting_structure": "a calculated one from the Alexandria database"}, "ground_state": {"method": "r²SCAN", "program": "our DFT code", "energy_above_hull_meV_per_atom": 7, "magnetic_order": "antiferromagnetic", "kind_of_order_is_decided_in_this_method": false}, "notes_on_the_results": {"notes": ["Within 1.5 eV of the Fermi level the density of states, per eV and atom and averaged over about 0.1 eV, is highest (3.23) at −1.35 eV. It stays above half of that from −1.73 to −0.68 eV, which reaches beyond those 1.5 eV. Within 1.5 eV of the Fermi level it is lowest (0.31) at +1.20 eV.", "The remaining notes are on the crystal's structure and ground state.", "The magnetic order is undecided, since the lowest states are too close to rank with confidence. DFT often gives a metal weak moments that the real one lacks, so this one's may not be real."]}, "run_times": {"this_property": ["Our DFT code, r²SCAN single point with density of states (24 atoms, 300 k-points, 972-point k-mesh for the density of states, spin-polarised): 82 s on 16 vCPUs (AMD EPYC)."]}}